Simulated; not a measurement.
{"formula": "ZrTe5", "space_group": "Cmcm", "property": "surface energy and work function", "of": {"face": "(0 2 1)", "termination": "half a plane of Te, with half a plane of Te at 0.16 Å and Te at 0.63 Å beneath it as cut"}, "method": {"name": "r²SCAN+rVV10 on a slab", "program": "dft", "known_error": "In our r²SCAN tests, work functions were 0.2 eV too low on average and up to 0.7 (37 faces of 16 crystals), and five elements' mean surface energies within 21% of measurement; compounds' are untested."}, "notes": ["The surface stress is rough: in our test on one face of a metal, it went from 0.8 to 1.9 N/m with the mesh and the thickness.", "Layers, chains or molecules can stay where the learned potential left them, with forces under the limit, so the outer atoms' moves are unsure.", "The cut isn't flat, but goes round some atoms.", "The cut breaks 3.2 Te–Te (3.29 Å) and 1.6 Zr–Te (2.98 Å) bonds per nm², for the two new faces together.", "The slab is bare and stoichiometric. A learned potential (PET-OMat) chose its cut and starting positions, from which r²SCAN+rVV10 relaxed it. A reconstruction may have been missed, and no other thickness was tried.", "The values leave out spin–orbit coupling."], "caution": "Some of these results are doubtful; see the notes after them.", "values": {"surface_energy_J_per_m2": 0.26, "work_function_eV": null, "tensile_surface_stress_averaged_over_directions_N_per_m": 0.3, "outer_atoms_move_out_from_slab_middle_A": {"Te": -0.28}}, "structure": {"cell": {"a": 4.022, "b": 14.792, "c": 13.675}, "sites": [["Zr", "4c", 0, 0.1821, 0.25], ["Te", "4c", 0, 0.8324, 0.25], ["Te", "8f", 0, 0.2888, 0.0656], ["Te", "8f", 0, 0.4319, 0.6493]], "relaxed_in": "r²SCAN+rVV10", "starting_structure": "a calculated one from the Materials Project", "slab": {"atoms": 48, "thickness_A": 13.0, "surface_cell": {"a": 4.02, "b": 31.09, "gamma": 90.0}}}, "ground_state": {"method": "r²SCAN+rVV10", "program": "dft", "energy_above_hull_meV_per_atom": 0, "magnetic_order": "none"}, "notes_on_the_results": {"notes": ["The crystal has next to no gap, but the slab has one of 0.25 eV, and its Fermi level is taken at the middle of that. So its levels are unreliable, and aren't given as values.", "The remaining notes are on the crystal's structure and ground state.", "The ground state's bands, in r²SCAN+rVV10, touch or overlap only slightly, and that functional can close a real gap."]}, "run_times": {"this_property": ["The learned potential PET-OMat, first guess at the structure, which DFT may not use (12 atoms): 9 s on 4 vCPUs (Intel Xeon).", "The learned potential PET-OMat, screening and relaxations of candidate slabs, 3 runs (at most 128 atoms): from 96 s (1 face) to 3.8 min (13 faces) on 16 vCPUs, summing to 7.0 min.", "r²SCAN+rVV10 relaxation in a fixed cell, 3 runs (cell with vacuum): from 1.8 min (24 atoms, 27 k-points, 3 steps) to 41 min (48 atoms, 18 k-points, 10 steps) on 16 vCPUs (AMD EPYC), summing to 67 min.", "r²SCAN+rVV10 single point, 6 runs: from 51 s (24 atoms, 56 k-points, cell with vacuum) to 11 min (48 atoms, 28 k-points, cell with vacuum) on 16 vCPUs (AMD EPYC), summing to 22 min.", "r²SCAN+rVV10 single point with band energies (48 atoms, 28 k-points, bands at 15 k-points, cell with vacuum): 14 min on 16 vCPUs (AMD EPYC).", "Together these used 29 vCPU-hours.", "These runs were for 3 cuts of its faces together."]}}